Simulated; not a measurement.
{"formula": "BaPt6B3", "space_group": "P1", "property": "orbital make-up of the electronic states", "method": {"name": "r²SCAN, with Löwdin's projections of the states", "program": "our DFT code", "known_error": "In our tests on 61 crystals, our DFT code and VASP agreed within 0.05 eV on a centre and 1 point on a share nine times in ten, but another choice of orbitals often changes a share by 10 to 60% of itself, and typically moves a centre by 0.1 eV, or by 0.3 for an early metal's d and 0.7 for a metal's p."}, "notes": ["Our DFT code projects the states on free atoms' orbitals, made orthogonal by Löwdin's method, and our own script averages over energy, so counts and shares are approximate.", "A shell's centre is the mean energy of the middle 80% of its filled states, over all its element's atoms, and its marks are the means around their 10% and 90% points. Its count includes its share of the bonds, so a formally empty shell has one too.", "Energies are from the Fermi level, and states are counted down to −12 eV, or −17 for Ba 5p and B 2p. A shell may have gaps between its marks, so its centre is a mean and needn't be a level. Weight in a distant band can pull a mark far out, and the centre too.", "Densities of states are of both spins, and are converged to about 5%, except beside narrow peaks and in dips. Those at the Fermi level are averaged over about 0.1 eV, so beside a steep edge they take in its tail.", "The rest of the states lies in shells that aren't named, such as most elements' outer s, or in no orbital, as between the atoms. Most metals' empty p shells aren't projected on, so their neighbours' counts and shares take in part of that weight.", "The empty d shell of Ba is projected on for the shares, and not for the counts.", "The d shell of Ba is wide enough to take in part of the neighbours' states, so its weight at the Fermi level can be too high.", "These states are calculated without spin–orbit coupling, which would split Ba 5p and Pt 5d."], "structure": {"cell": {"a": 5.451, "b": 5.71, "c": 6.174, "alpha": 73.64, "beta": 63.64, "gamma": 77.05}, "sites": [["Ba", "1a", 0, 0, 0], ["Pt", "1a", 0.2008, 0.4881, 0.8848], ["Pt", "1a", 0.332, 0.9809, 0.4255], ["Pt", "1a", 0.4515, 0.4922, 0.3879], ["Pt", "1a", 0.6843, 0.5137, 0.885], ["Pt", "1a", 0.7259, 0.9819, 0.574], ["Pt", "1a", 0.9486, 0.4929, 0.3926], ["B", "1a", 0.055, 0.6956, 0.5818], ["B", "1a", 0.3392, 0.3198, 0.1881], ["B", "1a", 0.606, 0.3204, 0.6684]], "relaxed_in": "r²SCAN", "starting_structure": "a calculated one from the Alexandria database"}, "values": {"filled_shells": {"Ba 5p": {"electrons_per_atom": 6.0, "centre_eV": -13.01, "lower_mark_eV": -13.2, "upper_mark_eV": -11.1}, "Pt 5d": {"electrons_per_atom": 8.9, "centre_eV": -3.7, "lower_mark_eV": -6.5, "upper_mark_eV": -1.6}, "B 2p": {"electrons_per_atom": 2.5, "centre_eV": -4.98, "lower_mark_eV": -7.6, "upper_mark_eV": -1.3}}, "states_at_the_fermi_level_per_eV_per_atom": 0.26, "mean_states_per_eV_per_atom_in_ranges_from_the_fermi_level": {"−1.5 to 0 eV": 0.42, "−0.3 to 0 eV": 0.29, "0 to 0.3 eV": 0.23, "0 to 1.5 eV": 0.31}, "shares_at_the_fermi_level_percent": {"Pt 5d": 49, "B 2p": 22, "Ba 5d": 8, "the rest": 20}, "states_at_the_fermi_level_per_eV_per_atom_of_its_element": {"Ba 5d": 0.22, "Pt 5d": 0.21, "B 2p": 0.19}}, "ground_state": {"method": "r²SCAN", "program": "our DFT code", "energy_above_hull_meV_per_atom": 71, "magnetic_order": "none"}, "notes_on_the_results": {"notes": ["Within 1.5 eV of the Fermi level the density of states, per eV and atom and averaged over about 0.1 eV, is highest (0.83) at the lower end of that range. Within 1.5 eV of the Fermi level it is lowest (0.22) at +0.15 eV."]}, "run_times": {"this_property": ["Our DFT code, r²SCAN single point with density of states, 2 runs (10 atoms, 392 k-points, 2,016-point k-mesh for the density of states): 2.1 to 3.1 min each on 16 vCPUs.", "Of these, the runs added for the analysis of the shells (methods run: r²SCAN) used 34 vCPU-minutes.", "Of these, the runs added for the analysis of the Fermi level (methods run: r²SCAN) used 49 vCPU-minutes.", "A calculation may also rest on runs that weren't added for it."]}}